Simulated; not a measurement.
{"formula": "HfTiCo2Sb2", "space_group": "Pm", "property": "band gap", "method": {"name": "HSE06, without phonons or spin–orbit coupling, but for the values that name the coupling", "program": "dft", "known_error": "In our tests on eight compounds of Cr, Fe, Co or Ni without moments, HSE06's gap was always wider than the measured one, by 0.5 to 2.3 eV, about as much as it lay above plain r²SCAN's."}, "notes": ["The change that spin–orbit coupling makes to the gap is from HSE06 made self-consistent with it.", "Coordinates of k are in the reciprocal axes of the conventional cell.", "The remaining notes are on the crystal's structure and ground state.", "r²SCAN puts the magnetic metals Cr, Fe and Co too low in energy beside many of their compounds, so one that has been made can seem unstable, most of all where that element is among its competing phases."], "values": {"band_gap_eV": 1.42, "gap_type": "direct", "valence_top_at": "Γ", "conduction_bottom_at": "Γ", "least_direct_gap_eV": 1.42, "band_gap_with_spin_orbit_eV": 1.42, "gap_type_with_spin_orbit": "indirect, but nearly direct", "least_direct_gap_with_spin_orbit_eV": 1.43}, "structure": {"cell": {"a": 8.407, "b": 4.205, "c": 12.608, "beta": 109.46}, "sites": [["Hf", "1a", 0, 0, 0], ["Hf", "1a", 0.2498, 0, 0.4984], ["Hf", "1a", 0.502, 0, 0.0013], ["Hf", "1b", 0.1242, 0.5, 0.7482], ["Ti", "1a", 0.7509, 0, 0.5003], ["Ti", "1b", 0.376, 0.5, 0.2514], ["Ti", "1b", 0.6269, 0.5, 0.7504], ["Ti", "1b", 0.8761, 0.5, 0.2501], ["Co", "1a", 0.0563, 0, 0.6211], ["Co", "1a", 0.3161, 0, 0.1292], ["Co", "1a", 0.5669, 0, 0.625], ["Co", "1a", 0.8148, 0, 0.1298], ["Co", "1b", 0.1873, 0.5, 0.3711], ["Co", "1b", 0.4418, 0.5, 0.873], ["Co", "1b", 0.687, 0.5, 0.3752], ["Co", "1b", 0.9326, 0.5, 0.8732], ["Sb", "1a", 0.1258, 0, 0.2498], ["Sb", "1a", 0.3797, 0, 0.7485], ["Sb", "1a", 0.6273, 0, 0.254], ["Sb", "1a", 0.8704, 0, 0.7476], ["Sb", "1b", 0.2521, 0.5, 0.0025], ["Sb", "1b", 0.505, 0.5, 0.5001], ["Sb", "1b", 0.7515, 0.5, 0.0019], ["Sb", "1b", 0.9942, 0.5, 0.4957]], "relaxed_in": "r²SCAN", "starting_structure": "a calculated one from the Open Quantum Materials Database"}, "ground_state": {"method": "r²SCAN", "program": "dft", "energy_above_hull_meV_per_atom": 9, "band_gap_eV": 1.23, "band_gap_with_spin_orbit_eV": 1.22, "magnetic_order": "none"}, "notes_on_the_results": {"notes": ["The conduction bands are as low at the zone-boundary point k = (0, 0.5, 0.5), to within 0.01 eV."]}, "run_times": {"this_property": ["HSE06 single point with band energies (24 atoms, 50 k-points, bands at 8 k-points): 91 s on 32 vCPUs (AMD EPYC).", "HSE06 single point with band energies (24 atoms, 12 k-points, bands at 1 k-point): 42 s on 16 vCPUs (AMD EPYC).", "HSE06+SOC single point with band energies (24 atoms, 12 k-points, bands at 1 k-point): 3.3 min on 32 vCPUs (AMD EPYC).", "Together these used 2.8 vCPU-hours."]}}